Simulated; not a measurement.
{"formula": "CaCePa2O8", "space_group": "I-4m2", "property": "electric field gradients and quadrupole couplings", "method": {"name": "r²SCAN", "program": "dft", "known_error": "In our tests on 74 crystals, 83 quadrupole couplings of various elements lay typically 10% from the measured ones, and within 25% four times in five, though small ones can be far off."}, "notes": ["The gradients are for atoms at rest. Vzz is the tensor's principal value of largest size. A coupling is the size of eQVzz/h, for the isotope's tabulated quadrupole moment Q (Stone, IAEA, INDC(NDS)-0833, 2021). A site's number counts its element's sites in the structure's order. The gradients are calculated with harder PAW data than usual, which can change the gradients at elements other than Pa by about a tenth.", "Spin–orbit coupling is left out, which can move the gradients at and beside Ce and Pa. In our tests it moved some heavy elements' by next to nothing, and Bi's in Bi₂Se₃ by over half.", "The remaining notes are on the crystal's structure and ground state.", "Few compounds of Pa have been made, so a missing competing phase is likelier than usual.", "Where empty 5f levels set the gap, that in r²SCAN can be far narrower than a hybrid functional's, and we haven't tested it against measurement."], "structure": {"cell": {"a": 5.403, "c": 10.734}, "sites": [["Ca", "2a", 0, 0, 0], ["Ce", "2c", 0, 0.5, 0.25], ["Pa", "2b", 0, 0, 0.5], ["Pa", "2d", 0, 0.5, 0.75], ["O", "16j", 0.2364, 0.2453, 0.6272]], "relaxed_in": "r²SCAN", "starting_structure": "a calculated one from the Alexandria database"}, "values": {"sites": {"Ca": {"Vzz_1e21_V_per_m2": 0.25, "asymmetry": 0.0, "isotope": "43Ca", "quadrupole_coupling_size_MHz": 0.251, "highest_NQR_line_MHz": 0.054}, "Ce": {"Vzz_1e21_V_per_m2": 3.78, "asymmetry": 0.0}, "Pa1": {"Vzz_1e21_V_per_m2": -12.2, "asymmetry": 0.0, "Vzz_axis": "along c"}, "Pa2": {"Vzz_1e21_V_per_m2": 2.95, "asymmetry": 0.0, "Vzz_axis": "along c"}, "O": {"Vzz_1e21_V_per_m2": -1.47, "asymmetry": 0.24, "isotope": "17O", "quadrupole_coupling_size_MHz": 0.909, "highest_NQR_line_MHz": 0.27}}}, "ground_state": {"method": "r²SCAN", "program": "dft", "energy_above_hull_meV_per_atom": 0, "magnetic_order": "none"}, "run_times": {"this_property": ["r²SCAN single point with electric field gradients (12 atoms, 245 k-points, 800 eV cutoff): 42 s on 4 vCPUs (AMD EPYC)."]}}